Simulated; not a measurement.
{"formula": "B18H16S2", "space_group": "P2_1/c", "property": "electric field gradients and quadrupole couplings", "method": {"name": "r²SCAN+rVV10", "program": "dft", "known_error": "In our tests on 74 crystals, 83 quadrupole couplings of various elements lay typically 10% from the measured ones, and within 25% four times in five, though small ones can be far off."}, "notes": ["The gradients are for atoms at rest. Vzz is the tensor's principal value of largest size. A coupling is the size of eQVzz/h, for the isotope's tabulated quadrupole moment Q (Stone, IAEA, INDC(NDS)-0833, 2021). A site's number counts its element's sites in the structure's order.", "Our tests had no ²H.", "The remaining notes are on the crystal's structure and ground state.", "In a crystal of molecules, the gap in r²SCAN+rVV10 was typically 35 to 45% narrower than by G₀W₀ in our tests."], "caution": "Some of these results are doubtful; see the notes after them.", "values": {"sites": {"B1": {"Vzz_1e21_V_per_m2": -2.12, "asymmetry": 0.09, "Vzz_axis": "at 15° to the line to its nearest atom, an H", "isotope": "11B", "quadrupole_coupling_size_MHz": 2.08, "highest_NQR_line_MHz": 1.04}, "B2": {"Vzz_1e21_V_per_m2": -2.02, "asymmetry": 0.13, "Vzz_axis": "at 16° to its shortest bond (to B)", "isotope": "11B", "quadrupole_coupling_size_MHz": 1.98, "highest_NQR_line_MHz": 0.992}, "B3": {"Vzz_1e21_V_per_m2": 1.28, "asymmetry": 0.81, "Vzz_axis": "at 90° to the line to its nearest atom, an H", "isotope": "11B", "quadrupole_coupling_size_MHz": 1.25, "highest_NQR_line_MHz": 0.692}, "B4": {"Vzz_1e21_V_per_m2": 1.27, "asymmetry": 0.88, "Vzz_axis": "at 90° to the line to its nearest atom, an H", "isotope": "11B", "quadrupole_coupling_size_MHz": 1.24, "highest_NQR_line_MHz": 0.697}, "B5": {"Vzz_1e21_V_per_m2": -2.09, "asymmetry": 0.16, "Vzz_axis": "at 14° to the line to its nearest atom, an H", "isotope": "11B", "quadrupole_coupling_size_MHz": 2.05, "highest_NQR_line_MHz": 1.03}, "B6": {"Vzz_1e21_V_per_m2": -2.12, "asymmetry": 0.13, "Vzz_axis": "at 14° to the line to its nearest atom, an H", "isotope": "11B", "quadrupole_coupling_size_MHz": 2.08, "highest_NQR_line_MHz": 1.04}, "B7": {"Vzz_1e21_V_per_m2": 1.33, "asymmetry": 0.86, "Vzz_axis": "at 90° to the line to its nearest atom, an H", "isotope": "11B", "quadrupole_coupling_size_MHz": 1.3, "highest_NQR_line_MHz": 0.727}, "B8": {"Vzz_1e21_V_per_m2": -1.53, "asymmetry": 0.01, "Vzz_axis": "towards a neighbouring H", "isotope": "11B", "quadrupole_coupling_size_MHz": 1.5, "highest_NQR_line_MHz": 0.751}, "B9": {"Vzz_1e21_V_per_m2": 1.28, "asymmetry": 0.89, "Vzz_axis": "at 90° to the line to its nearest atom, an H", "isotope": "11B", "quadrupole_coupling_size_MHz": 1.25, "highest_NQR_line_MHz": 0.705}, "H1": {"Vzz_1e21_V_per_m2": 1.99, "asymmetry": 0.05, "isotope": "2H", "quadrupole_coupling_size_MHz": 0.138, "highest_NQR_line_MHz": 0.105}, "H2": {"Vzz_1e21_V_per_m2": 2.02, "asymmetry": 0.04, "isotope": "2H", "quadrupole_coupling_size_MHz": 0.139, "highest_NQR_line_MHz": 0.106}, "H3": {"Vzz_1e21_V_per_m2": 2.06, "asymmetry": 0.01, "isotope": "2H", "quadrupole_coupling_size_MHz": 0.142, "highest_NQR_line_MHz": 0.107}, "H4": {"Vzz_1e21_V_per_m2": 2.03, "asymmetry": 0.0, "isotope": "2H", "quadrupole_coupling_size_MHz": 0.14, "highest_NQR_line_MHz": 0.105}, "H5": {"Vzz_1e21_V_per_m2": 2.02, "asymmetry": 0.03, "isotope": "2H", "quadrupole_coupling_size_MHz": 0.14, "highest_NQR_line_MHz": 0.106}, "H6": {"Vzz_1e21_V_per_m2": 2.02, "asymmetry": 0.04, "isotope": "2H", "quadrupole_coupling_size_MHz": 0.139, "highest_NQR_line_MHz": 0.106}, "H7": {"Vzz_1e21_V_per_m2": 2.05, "asymmetry": 0.0, "isotope": "2H", "quadrupole_coupling_size_MHz": 0.142, "highest_NQR_line_MHz": 0.106}, "H8": {"Vzz_1e21_V_per_m2": 2.09, "asymmetry": 0.01, "isotope": "2H", "quadrupole_coupling_size_MHz": 0.144, "highest_NQR_line_MHz": 0.109}, "S": {"Vzz_1e21_V_per_m2": -3.25, "asymmetry": 0.2, "isotope": "33S", "quadrupole_coupling_size_MHz": 5.46, "highest_NQR_line_MHz": 2.75}}}, "structure": {"cell": {"a": 6.294, "b": 9.626, "c": 13.175, "beta": 113.15}, "sites": [["B", "4e", 0.0517, 0.241, 0.4661], ["B", "4e", 0.0666, 0.5755, 0.5259], ["B", "4e", 0.0701, 0.6491, 0.6505], ["B", "4e", 0.1739, 0.6714, 0.1518], ["B", "4e", 0.2203, 0.6586, 0.0274], ["B", "4e", 0.3388, 0.6606, 0.5198], ["B", "4e", 0.3364, 0.5822, 0.6409], ["B", "4e", 0.3396, 0.7015, 0.7371], ["B", "4e", 0.4402, 0.7381, 0.1423], ["H", "4e", 0.0577, 0.0993, 0.8126], ["H", "4e", 0.1341, 0.5671, 0.1895], ["H", "4e", 0.2441, 0.2004, 0.4997], ["H", "4e", 0.2447, 0.5527, 0.9878], ["H", "4e", 0.3709, 0.1902, 0.3283], ["H", "4e", 0.436, 0.0247, 0.1697], ["H", "4e", 0.4567, 0.6222, 0.4744], ["H", "4e", 0.4309, 0.6964, 0.8344], ["S", "4e", 0.0382, 0.7873, 0.9146]], "relaxed_in": "r²SCAN+rVV10", "starting_structure": "a measured one from the Crystallography Open Database"}, "ground_state": {"method": "r²SCAN+rVV10", "program": "dft", "energy_above_hull_meV_per_atom": 75, "magnetic_order": "none"}, "notes_on_the_results": {"notes": ["By Löwdin's projections, B1's p orbital along the axis of Vzz holds 1.00 electrons, and the two across it 0.66 each on average; B5's p orbital along the axis of Vzz holds 1.00 electrons, and the two across it 0.65 each on average; B6's p orbital along the axis of Vzz holds 1.00 electrons, and the two across it 0.66 each on average. These counts move charge from anions to cations, so they compare only between sites with like neighbours, and to about 0.03 electron. In our tests such counts followed large changes of a gradient, but not always those of about 10%.", "Where the asymmetry is near 1, Vzz's sign and axis say little.", "The remaining notes are on the crystal's structure and ground state.", "Its volume ends 6% smaller than in the measured structure from which it began. The calculation leaves out thermal and zero-point expansion."]}, "run_times": {"this_property": ["r²SCAN+rVV10 single point with electric field gradients (72 atoms, 60 k-points): 21 s on 16 vCPUs (AMD EPYC).", "r²SCAN+rVV10 single point (72 atoms, 60 k-points): 31 s on 16 vCPUs (AMD EPYC).", "Together these used 14 vCPU-minutes."]}}